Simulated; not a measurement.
{"formula": "MgRh3In2", "space_group": "P4/mmm", "property": "electric field gradients and quadrupole couplings", "method": {"name": "r²SCAN", "program": "dft", "known_error": "In our tests on 74 crystals, 83 quadrupole couplings of various elements lay typically 10% from the measured ones, and within 25% four times in five, though small ones can be far off."}, "notes": ["The gradients are for atoms at rest. Vzz is the tensor's principal value of largest size. A coupling is the size of eQVzz/h, for the isotope's tabulated quadrupole moment Q (Stone, IAEA, INDC(NDS)-0833, 2021). A site's number counts its element's sites in the structure's order.", "Spin–orbit coupling is left out, which can move the gradients at and beside In. In our tests it moved some heavy elements' by next to nothing, and Bi's in Bi₂Se₃ by over half."], "caution": "Some of these results are doubtful; see the notes after them.", "structure": {"cell": {"a": 3.175, "c": 9.453}, "sites": [["Mg", "1a", 0, 0, 0], ["Rh", "1d", 0.5, 0.5, 0.5], ["Rh", "2h", 0.5, 0.5, 0.1637], ["In", "2g", 0, 0, 0.3272]], "relaxed_in": "r²SCAN", "starting_structure": "a calculated one from the Alexandria database"}, "values": {"sites": {"Mg": {"Vzz_1e21_V_per_m2": 0.25, "asymmetry": 0.0, "isotope": "25Mg", "quadrupole_coupling_size_MHz": 1.19, "highest_NQR_line_MHz": 0.356}, "Rh1": {"Vzz_1e21_V_per_m2": -0.71, "asymmetry": 0.0}, "Rh2": {"Vzz_1e21_V_per_m2": -0.77, "asymmetry": 0.0}, "In": {"Vzz_1e21_V_per_m2": -1.21, "asymmetry": 0.0, "Vzz_axis": "along c", "isotope": "115In", "quadrupole_coupling_size_MHz": 22.5, "highest_NQR_line_MHz": 3.76}}}, "ground_state": {"method": "r²SCAN", "program": "dft", "energy_above_hull_meV_per_atom": 40, "magnetic_order": "none"}, "notes_on_the_results": {"notes": ["By Löwdin's projections, In's p orbital along the axis of Vzz holds 0.78 electrons, and the two across it 0.70 each on average. These counts move charge from anions to cations, so they compare only between sites with like neighbours, and to about 0.03 electron. In our tests an imbalance of under 0.2 electron followed the gradient poorly.", "At Mg, Rh1 and Rh2, a coarser mesh of k-points may change the gradient by up to a quarter, or by 0.04 × 10²¹ V/m² where it is small.", "The remaining notes are on the crystal's structure and ground state.", "The crystal lies 40 meV per atom above another structure of this formula, one built by analogy with a form of ScRh₃In₂, in space group P-3m1."]}, "run_times": {"this_property": ["r²SCAN single point with electric field gradients (6 atoms, 3,888 k-points): 22 s on 16 vCPUs (Intel Xeon).", "r²SCAN single point with electric field gradients (6 atoms, 1,960 k-points): 37 s on 4 vCPUs (Intel Xeon).", "r²SCAN single point (6 atoms, 968 k-points): 28 s on 4 vCPUs (Intel Xeon).", "Together these used 10 vCPU-minutes."]}}